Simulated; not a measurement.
{"fragment": "CH2OH", "formula": "CH3O", "covered_by": "CO*, 10 in the cell, or 9.8 a nm²", "face": "Ru(0001)", "about": "Part of a network of reactions for the thermal atomic layer deposition of Ru on itself. The slab was cut from the crystal at rev-vdW-DF2's lattice (a = 2.711, c = 4.276 Å), and is 6.4 Å thick, with its lowest 50% of atoms held. In rev-vdW-DF2's tests of this slab with Cl, CO and an adatom, a finer k-mesh than the energies' moved an energy of adsorption by up to 0.01 eV (0.5%), a wider cell (where the site was the same) by 0.01 eV (0.6%), and more held layers by 0.07 eV (3.3%), where the percentages are of those energies' mean size.", "method": "Plane-wave PAW DFT in our DFT code. rev-vdW-DF2 made the structures and vibrations, from starts that learned potentials proposed, and r²SCAN+rVV10, optB88-vdW and RPBE are single points on those structures. optB88-vdW is close kin to rev-vdW-DF2, so their agreement shows little. RPBE has no dispersion, so it binds large fragments too weakly, to the slab and to each other. A star marks what is adsorbed. Energies are electronic, with no zero-point energy unless they say so. PET-MAD ran with D3 dispersion. The slab is Ru64, with its lowest 32 atoms held, in a cell of 1.02 nm² by 22.5 Å, with a dipole correction. Its k-mesh is 2×2 shifted for structures and 3×3 shifted for energies, which are extrapolated from a Gaussian smearing of 0.2 eV. Each energy had a search for lower electronic states. rev-vdW-DF2's also tested for a magnet, and the other methods have spin only where it found one. In a bond or a structure the slab's atoms are marked (s) and the layer's (l), and z is from the slab's highest atom under the layer alone. Atoms count as bonded within 1.22 times the sum of their covalent radii plus 0.1 Å, and hollows of different stacking aren't told apart. Wavenumbers are with the slab held still, so by the reduced mass the stretch of a bond to one of its atoms is too low, by up to about half where that atom is much the lighter. The layer is held still too, so the stretch of a heavy atom's bond to one of its light atoms can be several times too low. The layer's copies are spectators, and whatever the equation names is added to them. Every structure has that same count, which stay whole on the slab but are arranged anew, and its energy is taken against the layer alone, as its own search arranged it, which needn't be the lowest way. What is added can squeeze the spectators into the rest of a small cell, which can cost more than on a wide face at this coverage. Only a metal atom that is added, bare or in a complex, may bond to spectators, and not if one of its ligands is their like. Any other bond to one counts as another species, and so as another step. Whether such a layer would form, or last at a process's temperature, isn't tested here.", "the_layer_alone_in_rev-vdW-DF2": {"copies_by_their_bonds": {"C to 3 Ru": 7, "C to 1 Ru": 3}}, "known_errors": ["Against 9 binding energies of H, O and small molecules on Ru, Rh and Ir, derived from measurements, the mean absolute error was 0.33 eV (29% of the mean size) in rev-vdW-DF2, 0.49 (43%) in r²SCAN+rVV10, 0.33 (29%) in optB88-vdW and 0.29 (25%) in RPBE. In rev-vdW-DF2, all of them were too strong. RPBE's error is mostly that of NH₃ and two alkanes, which it binds too weakly or not at all. In rev-vdW-DF2, 7 differences between them of over 0.2 eV (0.61 on average) were 25% off, and 100% had the right sign. So rev-vdW-DF2 missed our pass mark (0.2 eV and 25%, with differences under 50% off and 85% right in sign). Trends between faces are barely tested. No measured case had a halogen, a precursor or a large ligand, or was on Mo or a compound.", "That check is of clean faces. Among spectators only two values were checked, water's binding among O on Ru and CO's barrier to burning among O on Rh (with 0.44 of a layer, against the measured 0.5), and the mean absolute error was 0.18 eV (20% of the mean size) in rev-vdW-DF2, 0.33 (37%) in r²SCAN+rVV10, 0.18 (21%) in optB88-vdW and 0.27 (30%) in RPBE. These are too few for a pass.", "A lower arrangement may exist. A fragment that is no step's reactant has seldom had such a start.", "Of 161 random states and tops on covered faces, a search twice as long from another seed found one lower by over 0.1 eV for 29 (18%), by 1.12 eV at most, and only a higher one for 25. It found one for 1 of the 2 that had none.", "In 14 random cases with no spin in the narrower cells, VASP's r²SCAN+rVV10 gave the saddles' heights over their two ends within 0.008 eV of this program's on average (1.0% of their mean size), and 0.04 eV at worst."], "search": "The learned potential PET-MAD relaxed 72 starts, and then 32 changes to the lowest. Some were set aside, as it bonded to a spectator (18 starts). Another learned potential relaxed the lowest again. DFT relaxed 5 of the proposed structures.", "reaction": "CH4(g) + H2O(g) → CH2OH* + 1.5 H2(g)", "its_energy_eV": {"covered": {"rev-vdW-DF2": 0.8, "r²SCAN+rVV10": 0.74, "optB88-vdW": 0.84, "RPBE": 2.19, "range": "1.45 eV, 127% of their mean size (0.10 eV without RPBE)", "signs": "agree"}, "clean": {"rev-vdW-DF2": 0.78, "r²SCAN+rVV10": 0.74, "optB88-vdW": 0.83, "RPBE": 1.71}}, "rise_from_the_clean_face_eV": {"rev-vdW-DF2": 0.02, "r²SCAN+rVV10": 0.0, "optB88-vdW": 0.02, "RPBE": 0.49, "range": "0.49 eV, 370% of their mean size (0.02 eV without RPBE)", "signs": "too near zero to tell"}, "in_rev-vdW-DF2": {"bonded": "C to 2 Ru; H to 1 Ru; O to 1 Ru", "bonded_on_the_clean_face": "C to 2 Ru; H to 1 Ru; O to 1 Ru", "bonds_to_the_slab_Å": {"C1–Ru(s)": [2.15, 2.37], "H3–Ru(s)": [2.0], "O4–Ru(s)": [2.26]}, "own_bonds_Å": {"C1–H2": 1.1, "C1–H3": 1.14, "C1–O4": 1.45, "O4–H5": 0.98}, "bader_charge_e": -0.09, "bader_charges_e": {"C1": 0.18, "H2": 0.11, "H3": 0.03, "O4": -1.02, "H5": 0.6}, "work_function_eV": {"the_layer_alone": 6.91, "with_it": 6.58}, "wavenumbers_cm-1": "179 211 303 334 438 603 658 874 1029 1178 1243 1401 2565 2976 3483", "to_the_nearest_spectators_Å": ["H3–C(l) 2.41", "H5–O(l) 2.43", "C1–C(l) 2.80"], "structure_Å": "C1 0.00 0.00 1.78; H2 0.51 -0.53 2.60; H3 -1.06 -0.41 1.87; O4 -0.11 1.42 2.06; H5 0.68 1.70 2.58; Ru(s) -1.44 -0.29 -0.08; Ru(s) 1.17 -0.28 0.00; Ru(s) -0.13 2.04 -0.11; C(l) -3.17 0.69 1.49; O(l) 2.33 3.48 2.70; C(l) 2.72 0.55 1.42"}, "run_times": ["a search for a fragment's layers with the learned potential PET-MAD (104 atoms): 2,716 s on 16 vCPUs (AMD EPYC).", "anneals by molecular dynamics, and relaxations with a learned potential, and not DFT (84 atoms): 67 s on one shared H100.", "relaxations with a learned potential, and not DFT, 2 runs (84 to 89 atoms): 2 s each on one shared H100.", "rev-vdW-DF2 relaxation of a slab in our DFT code, 9 runs (84 to 89 atoms): 60 to 357 s each on 16 vCPUs (AMD EPYC, Intel Xeon).", "rev-vdW-DF2 single point on a slab in our DFT code, with a search for lower electronic states, 3 runs (84 to 89 atoms): 22 to 357 s each on 16 vCPUs (AMD EPYC, Intel Xeon).", "a search for a fragment's poses with the learned potential PET-MAD (69 atoms): 109 s on 16 vCPUs (AMD EPYC).", "a search for a fragment's poses among spectators with the learned potential PET-MAD (89 atoms): 521 s on 16 vCPUs (Intel Xeon).", "r²SCAN+rVV10 single point on a slab in our DFT code, with a search for lower electronic states, 2 runs (84 to 89 atoms): 137 to 156 s each on 16 vCPUs (AMD EPYC).", "optB88-vdW single point on a slab in our DFT code, with a search for lower electronic states, 2 runs (84 to 89 atoms): 42 to 123 s each on 16 vCPUs (AMD EPYC, Intel Xeon).", "RPBE single point on a slab in our DFT code, with a search for lower electronic states, 2 runs (84 to 89 atoms): 32 to 51 s each on 16 vCPUs (AMD EPYC).", "rev-vdW-DF2 force constants of an adsorbate by finite differences in our DFT code (89 atoms): 770 s on 16 vCPUs (Intel Xeon)."]}